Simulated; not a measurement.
{"formula": "ZnAl2(SeO3)4", "space_group": "Pc", "property": "relaxed structure and formation energy", "method": {"name": "r²SCAN", "program": "dft", "known_error": "On oxides and halides in our tests, it missed measured formation enthalpies by 0.07 eV per atom and volumes by 1% on average. Its competing phases and elements may have used any of our builds. Put on one zero, their energies agreed within 0.13 meV per atom in nine of ten, but about one magnetic run in fifty ended in another state."}, "notes": ["A learned potential took the relaxation's first steps, and DFT finished it. No distortion of lower symmetry was looked for, except any that an order of spins or orbitals brings, so the crystal may be unstable against one.", "The hull is built from a list of measured and predicted phases of these elements, in the same method. Most of those were relaxed by a learned potential and then loosely by DFT, which in a few left the potential's cell as it was.", "A label such as Al1 counts that element's sites, in the structure's order.", "The formation energy is relative to hcp Zn, fcc Al, trigonal Se and O₂ molecules.", "Our list of phases has no other structure of this formula, so none was compared.", "The gap in r²SCAN is typically 20 to 30% too narrow, by our tests."], "structure": {"cell": {"a": 8.008, "b": 7.827, "c": 7.887, "beta": 91.44}, "sites": [["Zn", "2a", -0.0015, 0.1049, 0.0012], ["Al", "2a", 0.1622, 0.2548, 0.408], ["Al", "2a", 0.6544, 0.2438, 0.9009], ["Se", "2a", 0.3464, 0.0698, 0.1099], ["Se", "2a", 0.4785, 0.4388, 0.5766], ["Se", "2a", 0.7424, 0.1787, 0.3272], ["Se", "2a", 0.9748, 0.4143, 0.7072], ["O", "2a", 0.0649, 0.4659, 0.362], ["O", "2a", 0.1388, 0.2977, 0.6415], ["O", "2a", 0.1773, 0.1942, 0.1743], ["O", "2a", 0.2219, 0.0198, 0.4524], ["O", "2a", 0.385, 0.3228, 0.4154], ["O", "2a", 0.4447, 0.2188, -0.001], ["O", "2a", 0.5861, 0.2779, 0.6753], ["O", "2a", 0.64, 0.4718, 0.9674], ["O", "2a", 0.6455, 0.0059, 0.8563], ["O", "2a", 0.7872, 0.1732, 0.1135], ["O", "2a", 0.8857, 0.2595, 0.8345], ["O", "2a", 0.9397, 0.1331, 0.4091]], "relaxed_in": "r²SCAN", "before_relaxation": {"source": "a guess, made by putting other elements into another crystal's structure, and relaxing or resizing it with learned potentials", "space_group": "Pc", "cell": {"a": 8.016, "b": 7.844, "c": 7.872, "beta": 91.52}, "sites": [["Zn", "2a", 0, 0.1081, 0], ["Al", "2a", 0.1622, 0.2531, 0.4074], ["Al", "2a", 0.6548, 0.2457, 0.9023], ["Se", "2a", 0.3475, 0.0686, 0.1109], ["Se", "2a", 0.4769, 0.4384, 0.5765], ["Se", "2a", 0.7441, 0.1773, 0.3301], ["Se", "2a", 0.974, 0.4152, 0.7046], ["O", "2a", 0.0637, 0.4631, 0.3586], ["O", "2a", 0.1389, 0.2986, 0.6411], ["O", "2a", 0.1767, 0.1925, 0.1735], ["O", "2a", 0.2253, 0.0189, 0.4501], ["O", "2a", 0.3846, 0.3219, 0.4143], ["O", "2a", 0.4476, 0.2188, 0.0041], ["O", "2a", 0.5839, 0.2781, 0.6768], ["O", "2a", 0.6396, 0.4736, 0.9677], ["O", "2a", 0.6485, 0.0082, 0.8564], ["O", "2a", 0.7881, 0.1762, 0.1156], ["O", "2a", 0.8851, 0.2616, 0.8344], ["O", "2a", 0.9417, 0.1304, 0.4117]]}}, "values": {"formation_energy_eV_per_atom": -1.559, "energy_above_hull_meV_per_atom": 2, "cohesive_energy_eV_per_atom": 4.34, "band_gap_eV": 4.38, "gap_is_direct": false, "least_direct_gap_eV": 4.45, "density_g_per_cm3": 4.22, "volume_Å3_per_atom": 13.0, "magnetic_order": "none", "dimensions_of_bonding": 3, "is_polar": true, "nearest_neighbours_Å": {"Se–O": 1.66, "Al–O": 1.86, "Zn–O": 1.99}, "neighbours": {"Zn": "5 O at 1.99 to 2.08 Å", "Al1 and Al2": "6 O at 1.86 to 2.04 Å [AlO₆ octahedron, angles 76 to 99°]", "Se1, Se2, Se3 and Se4": "3 O at 1.66 to 1.75 Å [SeO₃ trigonal pyramid]", "O1, O2, O5, O6, O7, O8 and O9": "1 Se at 1.66 to 1.72 Å and 1 Al at 1.86 to 1.90 Å (Se–O–Al 120 to 150°)", "O3, O4, O10, O11 and O12": "1 Se at 1.72 to 1.75 Å, 1 Al at 1.91 to 2.04 Å and 1 Zn at 1.99 to 2.08 Å"}, "shortest_distances_of_other_pairs_Å": {"Zn–Al": 3.05}, "lowest_mixture_of_other_formulas": [{"formula": "Al2(SeO3)3", "space_group": "P6_3/m", "share_of_atoms": 0.737, "formation_energy_eV_per_atom": -1.692, "structure_is_by_analogy": true}, {"formula": "ZnSeO3", "space_group": "Pbca", "share_of_atoms": 0.263, "formation_energy_eV_per_atom": -1.193, "structure_is_from": "the Materials Project"}], "energy_above_that_mixture_meV_per_atom": 2}, "notes_on_the_results": {"notes": ["Through its 5 O, Zn shares edges with 2 Al and 1 Se, and corners with 1 Al and 3 Se. Through its 6 O, Al1 shares an edge with 1 Zn, and corners with 1 Zn and 6 Se. Through its 6 O, Al2 shares an edge with 1 Zn, and corners with 6 Se. Through its 3 O, each Se shares an edge with 0 to 1 Zn, and corners with 0 to 2 Zn and 3 Al.", "The relaxed crystal is itself among the listed phases, one built by analogy with a form of ZnFe₂Se₄O₁₂.", "No moments survive from a start with parallel spins.", "The band gap is indirect, from a point near k = (0.03, 0, −0.35) to the zone-boundary point k = (0.5, 0, 0). The least direct gap lies at a point near k = (0.22, 0, 0.33). Here k is in the reciprocal axes of the conventional cell."]}, "run_times": {"relaxation_and_ground_state": ["The learned potential PET-MAD, first guess at the structure, which DFT may not use (38 atoms): 19 s on 4 vCPUs (Intel Xeon).", "r²SCAN single point, 2 runs (38 atoms): 25 s (3×3×3 k-mesh, spin-polarised) and 34 s (90 k-points) on 16 vCPUs (AMD EPYC).", "r²SCAN relaxation (38 atoms, 3×3×3 k-mesh, 7 steps): 32 s on 16 vCPUs (AMD EPYC).", "r²SCAN single point with band energies, 2 runs (38 atoms, 3×3×3 k-mesh): 42 s (bands at 48 k-points) and 60 s (bands at 66 k-points) on 16 vCPUs (AMD EPYC).", "Together these used 53 vCPU-minutes."]}}